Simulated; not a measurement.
{"formula": "K3NaMo2O8", "space_group": "C2/c", "property": "effective masses", "method": {"name": "r²SCAN without spin–orbit coupling or phonons, as the bare bands' conductivity masses, averaged over each edge's carriers at 300 K", "program": "The DFT code and BoltzTraP2 26.3.1"}, "notes": ["A carrier's mass is the harmonic mean over directions.", "The distance to the next band is the least at one k-point, among the states within 0.1 eV of the edge.", "Values are capped at 50 mₑ. A heavier mass is only rough, and the interpolation's noise can make it far too light.", "Coordinates of k are in the reciprocal axes of the conventional cell.", "The remaining notes are on the crystal's structure and ground state.", "In a wide-gap oxide of Ti, V, Nb, Ta, Mo or W, the gap in r²SCAN is typically 0 to 15% below the measured edge of absorption, by our tests."], "caution": "Some of these results are doubtful; see the notes after them.", "structure": {"cell": {"a": 10.372, "b": 6.02, "c": 15.19, "beta": 89.42}, "sites": [["K", "4e", 0, 0.0665, 0.25], ["K", "8f", 0.1733, 0.473, 0.5844], ["Na", "4a", 0, 0, 0], ["Mo", "8f", 0.1611, 0.4754, 0.8612], ["O", "8f", 0.0733, 0.2259, 0.8764], ["O", "8f", 0.079, 0.3109, 0.4196], ["O", "8f", 0.1751, 0.4425, 0.2503], ["O", "8f", 0.1861, 0.0511, 0.0886]], "relaxed_in": "r²SCAN", "starting_structure": "a measured one from the Crystallography Open Database"}, "values": {"electron_mass_mₑ": 5.3, "electron_masses_by_direction_mₑ": {"along a": 3.2, "along b": 4.2, "along c": "over 50"}, "electron_density_of_states_mass_mₑ": 6.2, "effective_density_of_conduction_states_at_300_K_per_cm3": 3.8e+20, "conduction_bottom_at": "zone-boundary point k = (0.5, 0.5, 0.5)", "distance_to_the_next_conduction_band_eV": 0.03, "hole_mass_mₑ": 12, "hole_masses_by_direction_mₑ": {"at 3° from the normal to the bc plane": 7.4, "along b": 9.8, "at 3° from c": "over 50"}, "hole_density_of_states_mass_mₑ": 20, "effective_density_of_valence_states_at_300_K_per_cm3": 2.2e+21, "valence_top_at": "near k = (0, 0.14, 0)", "distance_to_the_next_valence_band_eV": 0.0}, "ground_state": {"method": "r²SCAN", "program": "dft", "energy_above_hull_meV_per_atom": 1, "magnetic_order": "none"}, "notes_on_the_results": {"notes": ["Electrons, whose edge lies at the zone-boundary point k = (0.5, 0.5, 0.5): 3.23 mₑ along a, 4.21 along b and 52 along c, with a harmonic mean of 5.30. Their density-of-states mass, with all bands and valleys, is 6.16 mₑ. At the edge's own wavevector, the next band lies 0.21 eV higher. Among the states within 0.1 eV of the edge, that vertical distance falls to about 0.03 eV.", "Holes, whose edge lies at a point near k = (0, 0.14, 0): 7.38 mₑ at 3° from the normal to the bc plane, 9.84 along b and 53 at 3° from c, with a harmonic mean of 11.7. Their density-of-states mass, with all bands and valleys, is 19.9 mₑ. At the edge's own wavevector, the next band lies 0.03 eV lower. Among the states within 0.1 eV of the edge, that vertical distance falls to zero.", "HSE06 puts the valence top at Γ, so the holes' masses may differ from these."], "on_the_method": {"known_error": "We have no test on bands as narrow as its electrons' and holes', whose masses depend strongly on the functional, and whose real carriers often hop as small polarons."}}, "run_times": {"this_property": ["r²SCAN single point with band energies, 5 runs (28 atoms, 24 k-points): from 16 s (bands at 39 k-points) to 58 s (bands at 320 k-points) on 16 vCPUs (AMD EPYC), summing to 3.3 min.", "r²SCAN single point with band energies (28 atoms, 24 k-points, bands at 1 k-point): 19 s on 4 vCPUs (AMD EPYC).", "BoltzTraP2, band interpolation and Boltzmann transport (28 atoms, 21 bands, 447 irreducible k-points): 8 s on 4 vCPUs (AMD EPYC).", "Together these used 54 vCPU-minutes."]}}